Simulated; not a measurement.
{"formula": "Cu6TaNbS8", "space_group": "P-4m2", "property": "Seebeck coefficient against doping and temperature", "of": {"carriers": "electrons"}, "method": {"name": "Boltzmann equation at a constant relaxation time, on HSE06's bands with spin–orbit coupling, as our own script fitted them to its levels and r²SCAN's", "program": "The DFT code and BoltzTraP2 26.3.1", "known_error": "In our only tests with gaps over 1 eV in r²SCAN, on three oxides and TiCoSb, whose gaps reach 2.2 eV, it fell short of all 14 measured coefficients, typically by a third."}, "notes": ["BoltzTraP2 interpolated the bands from 114 k-points that symmetry leaves distinct, and misses further points near the edges by about 2 meV.", "Each mass is that of one parabolic band with as many electrons and the same conductivity or Seebeck coefficient.", "The values without an axis are for grains of all orientations side by side.", "While one sign of carrier conducts, the coefficient depends on how the relaxation time changes with energy, and not on its length. The second set of values has scattering in proportion to the density of states, which in doped crystals missed measurements by more, nearly always falling short, and sometimes had the wrong sign.", "Doping only moves the Fermi level in the static crystal's bands, which is crude at 10²¹ per cm³. Phonon drag and polarons are left out, and whether the crystal can be so doped or so heated isn't calculated.", "The remaining notes are on the crystal's structure and ground state.", "r²SCAN puts Cu's and Ag's filled d levels too high, so such a compound's gap is typically 0.6 to 1.1 eV too narrow, and can close."], "structure": {"cell": {"a": 7.763, "c": 5.489}, "sites": [["Cu", "1a", 0, 0, 0], ["Cu", "1b", 0.5, 0.5, 0], ["Cu", "4i", 0.2495, 0.2495, 0.5], ["Ta", "1c", 0.5, 0.5, 0.5], ["Nb", "1d", 0, 0, 0.5], ["S", "4j", 0.243, 0, 0.2569], ["S", "4k", 0.2574, 0.5, 0.2575]], "relaxed_in": "r²SCAN", "starting_structure": "a calculated one from the Materials Project"}, "values": {"net_doping_per_cm3": [1e+18, 1e+19, 1e+20, 1e+21], "seebeck_coefficient_microvolt_per_K": {"300 K": [-561, -366, -193, -76], "600 K": [-681, -483, -290, -118], "900 K": [-730, -531, -335, -145]}, "seebeck_coefficient_with_scattering_by_density_of_states_microvolt_per_K": {"300 K": [-468, -274, -109, -33], "600 K": [-587, -390, -202, -60], "900 K": [-653, -455, -261, -87]}, "seebeck_coefficient_by_axis_microvolt_per_K": {"a": {"300 K": [-568, -373, -198, -75], "600 K": [-683, -485, -292, -117], "900 K": [-730, -532, -335, -144]}, "c": {"300 K": [-550, -354, -184, -78], "600 K": [-676, -478, -287, -119], "900 K": [-729, -531, -334, -147]}}, "conductivity_over_relaxation_time_1e18_per_ohm_m_s": {"300 K": [0.021, 0.21, 2.1, 19], "600 K": [0.019, 0.19, 1.9, 17], "900 K": [0.016, 0.16, 1.5, 13]}, "conductivity_over_relaxation_time_by_axis_1e18_per_ohm_m_s": {"a": {"300 K": [0.02, 0.2, 2.0, 19], "600 K": [0.019, 0.19, 1.9, 16], "900 K": [0.015, 0.15, 1.5, 13]}, "c": {"300 K": [0.024, 0.24, 2.2, 19], "600 K": [0.02, 0.2, 1.9, 17], "900 K": [0.016, 0.16, 1.6, 14]}}, "fermi_level_above_the_conduction_band_bottom_eV": {"300 K": [-0.1, -0.04, 0.04, 0.17], "600 K": [-0.26, -0.14, -0.02, 0.15], "900 K": [-0.46, -0.29, -0.1, 0.11]}, "conductivity_mass_in_electron_masses": {"300 K": [1.3, 1.3, 1.4, 1.5], "600 K": [1.5, 1.5, 1.5, 1.7], "900 K": [1.8, 1.8, 1.8, 2.1]}, "seebeck_mass_in_electron_masses": {"300 K": [1.7, 1.7, 1.9, 2.6], "600 K": [2.1, 2.1, 2.2, 2.2], "900 K": [2.1, 2.1, 2.1, 1.9]}, "highest_power_factor_over_relaxation_time_1e10_W_per_m_K2_s": {"300 K": 11, "600 K": 25, "900 K": 29}, "doping_at_that_power_factor_per_cm3": {"300 K": 7e+20, "600 K": 6e+20, "900 K": 6e+20}, "seebeck_coefficient_at_that_power_factor_microvolt_per_K": {"300 K": -88, "600 K": -156, "900 K": -182}, "with_a_coefficient_of_at_least_100_microvolt_per_K": {"highest_power_factor_over_relaxation_time_1e10_W_per_m_K2_s": {"300 K": 11}, "doping_at_that_power_factor_per_cm3": {"300 K": 5e+20}, "seebeck_coefficient_at_that_power_factor_microvolt_per_K": {"300 K": -101}}, "gap_of_these_bands_eV": 2.66}, "ground_state": {"method": "r²SCAN", "program": "dft", "energy_above_hull_meV_per_atom": 0, "magnetic_order": "none"}, "notes_on_the_results": {"notes": ["The bands are r²SCAN's, corrected by a fit to HSE06's own levels at 36 k-points. Near the edges the fit misses a point that is left out of it by about 4 meV, on average.", "The bands have a gap of 2.66 eV, against a gap of 1.84 eV in r²SCAN with spin–orbit coupling.", "Within 0.3 eV of their bottom, the conduction bands have minima at M (one valley), at Z (one valley, 0.06 eV higher) and at M (one valley, 0.13 eV higher). Valleys with a barrier of under 15 meV between them count as one.", "The highest power factor is sought among the dopings of 10¹⁷ to 10²¹ per cm³ that give the coefficient the carriers' own sign, and leave the Fermi level within 0.5 eV of the gap. At 300 K its coefficient is under 100 μV/K in size, so the carriers' own conduction of heat would leave a poor thermoelectric."]}, "run_times": {"this_property": ["r²SCAN+SOC single point with band energies, 5 runs (16 atoms, 45 k-points): from 16 s (bands at 6 k-points) to 57 s (bands at 48 k-points) on 16 vCPUs, summing to 3.0 min.", "Gaussian-process model of a hybrid's correction to the bands, 3 runs: 2 to 3 s each on 4 vCPUs (Intel Xeon), summing to 7 s.", "HSE06+SOC single point with band energies, 5 runs (16 atoms, 3×3×3 k-mesh, bands at 6 k-points, light settings): 96 s to 2.1 min each on 32 vCPUs (AMD EPYC), summing to 9.1 min.", "BoltzTraP2, band interpolation and Boltzmann transport (16 atoms, 30 bands, 114 irreducible k-points): 6 s on 4 vCPUs (Intel Xeon).", "BoltzTraP2, band interpolation and search for valleys (16 atoms, 30 bands, 114 irreducible k-points): 2 s on 4 vCPUs (Intel Xeon).", "Together these used 5.7 vCPU-hours."]}}